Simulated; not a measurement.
{"material": "amorphous Hf₀.₆Ti₀.₄O₁.₄₅N₀.₃₆ on monolayer MoS₂", "family": "amorphous insulators on monolayer channels", "design": {"channel": "MoS2", "host": "Hf", "guest": "Ti", "share": 0.4, "nitrogen": 0.2}, "what": "one cell of amorphous Hf₀.₆Ti₀.₄O₁.₄₅N₀.₃₆", "formula": "Hf22Ti15N14O53", "method": "Quenched from the melt with the learned potential PET-MAD, which also gave the vibrations, and relaxed with its cell in r²SCAN (our DFT code). The gap with vibrations is from one snapshot, so its difference from the gap at rest is noisy. A gap is at Γ. It passes over one filled level for every 20 anions, and up to as many empty ones that are spread over fewer than ten atoms. The optical permittivity is from r²SCAN in VASP.", "check_against_measurements": {"summary": "This method failed its check, against 20 barriers for holes by photoemission on MoS₂ and WS₂ of one or more layers. A change of insulator was 1.31 eV off (root mean square), where 0.5 was allowed and predicting no change gives 1.28. The values were 1.0 eV off, and the worst, one each of TiO₂ and ZnO, 2.5 eV. Three changes of channel on silica were 0.95 eV off, against 0.57. Six conduction edges by internal photoemission were from 0.4 eV too low to 1.4 eV too high. These figures are from before hydrogen was tethered to the anions in the melt. The channel's gap, which the barrier for electrons subtracts, is unchecked, as are the density, the permittivity and the bonds.", "properties": {}}, "caveats": ["By our own rule, a cell is partly crystallised if its cations' strongest Bragg peak is over half a perfect crystal's. Glassy ones have 0.15 to 0.4 of it, and some lie between.", "The hybrid's gaps of these glasses can miss those of real films by about 2 eV either way. Silica's is 9.9 eV against a measured 8.9 (Afanas'ev and Stesmans, 2000)."], "quench_ps": 14.1, "partly_crystallised": false, "density_g_cm3": 7.132, "optical_permittivity_zz": 5.082, "gap_ev": {"r2scan": 3.122, "hse06": 4.192, "dielectric_dependent_pbe0": 4.476, "dielectric_dependent_pbe0_with_vibrations": 3.987}, "cations": {"Hf": {"anions_around": 6.727, "median_bond_angstrom": 2.139}, "Ti": {"anions_around": 5.133, "median_bond_angstrom": 1.925}}, "largest_force_left_ev_angstrom": 0.026, "structure_from_learned_potential": {"lattice_angstrom": [[11.066, 0.0, 0.0], [0.0, 11.066, 0.0], [0.0, 0.0, 11.066]], "sites_fractional": [["O", 0.3164, 0.9564, 0.665], ["O", 0.509, 0.0692, 0.0934], ["O", 0.6289, 0.6748, 0.9143], ["O", 0.3356, 0.5418, 0.9846], ["N", 0.3089, 0.6184, 0.4148], ["O", 0.9243, 0.5091, 0.0464], ["Ti", 0.2387, 0.7418, 0.3136], ["Ti", 0.5309, 0.6346, 0.7886], ["Hf", 0.3183, 0.39, 0.8887], ["O", 0.1948, 0.8684, 0.4152], ["Hf", 0.5717, 0.0486, 0.9218], ["O", 0.6584, 0.9048, 0.2503], ["N", 0.7212, 0.9497, 0.0097], ["Ti", 0.5656, 0.3628, 0.1276], ["Ti", 0.9759, 0.0284, 0.7133], ["O", 0.3738, 0.814, 0.2408], ["Hf", 0.1983, 0.0237, 0.5096], ["O", 0.3177, 0.1612, 0.2614], ["O", 0.8284, 0.3685, 0.8738], ["O", 0.538, 0.248, 0.2592], ["Hf", 0.3251, 0.5778, 0.6044], ["Hf", 0.8296, 0.8809, 0.1956], ["Hf", 0.0047, 0.8142, 0.9265], ["O", 0.965, 0.9751, 0.0345], ["N", 0.9182, 0.9275, 0.3538], ["N", 0.4639, 0.4739, 0.2242], ["Hf", 0.9976, 0.8088, 0.4615], ["O", 0.7247, 0.1232, 0.4018], ["O", 0.0744, 0.7602, 0.0792], ["N", 0.1788, 0.3487, 0.389], ["Hf", 0.7762, 0.5426, 0.9232], ["O", 0.9678, 0.2588, 0.0313], ["O", 0.1935, 0.5736, 0.2088], ["O", 0.5364, 0.2518, 0.508], ["Ti", 0.8544, 0.4245, 0.42], ["N", 0.455, 0.3188, 0.0092], ["Hf", 0.0514, 0.5352, 0.7103], ["N", 0.0674, 0.6933, 0.342], ["O", 0.6418, 0.5092, 0.7537], ["Hf", 0.5369, 0.3731, 0.6533], ["N", 0.1971, 0.2181, 0.887], ["O", 0.4795, 0.497, 0.5282], ["O", 0.09, 0.1246, 0.4062], ["Ti", 0.473, 0.5618, 0.3644], ["Hf", 0.4932, 0.8735, 0.6519], ["Hf", 0.13, 0.5217, 0.4007], ["Hf", 0.6385, 0.0974, 0.2276], ["O", 0.9645, 0.4751, 0.2886], ["O", 0.5031, 0.0353, 0.3526], ["O", 0.1327, 0.4527, 0.8583], ["Ti", 0.0459, 0.3065, 0.8852], ["O", 0.7555, 0.3796, 0.3015], ["Hf", 0.2032, 0.8088, 0.7236], ["Ti", 0.0981, 0.0653, 0.9569], ["N", 0.1232, 0.1315, 0.6496], ["N", 0.2336, 0.3355, 0.1028], ["O", 0.7131, 0.1488, 0.8667], ["O", 0.9907, 0.3409, 0.7143], ["O", 0.0719, 0.9021, 0.6118], ["O", 0.8453, 0.7194, 0.954], ["O", 0.7458, 0.5107, 0.5144], ["O", 0.8228, 0.0729, 0.1949], ["Ti", 0.3133, 0.4806, 0.134], ["Hf", 0.8562, 0.3682, 0.1471], ["O", 0.7159, 0.2354, 0.1004], ["O", 0.8615, 0.7301, 0.5521], ["O", 0.1821, 0.0858, 0.0981], ["Ti", 0.6689, 0.1484, 0.5611], ["O", 0.4708, 0.8423, 0.4823], ["Hf", 0.1509, 0.2438, 0.2438], ["Ti", 0.7638, 0.6269, 0.6256], ["O", 0.4036, 0.2746, 0.7403], ["O", 0.8466, 0.7072, 0.2089], ["O", 0.8706, 0.8966, 0.8032], ["O", 0.8731, 0.5789, 0.7489], ["O", 0.6949, 0.4633, 0.0667], ["O", 0.3304, 0.1429, 0.5188], ["Ti", 0.4323, 0.1757, 0.3849], ["O", 0.0895, 0.6951, 0.8176], ["N", 0.3786, 0.7256, 0.7182], ["Hf", 0.2939, 0.1315, 0.7455], ["O", 0.3906, 0.0719, 0.8943], ["Ti", 0.5124, 0.8439, 0.3245], ["O", 0.2041, 0.4397, 0.6213], ["O", 0.9986, 0.4883, 0.5268], ["O", 0.5699, 0.687, 0.3347], ["O", 0.578, 0.0363, 0.6347], ["O", 0.9661, 0.2415, 0.2456], ["Hf", 0.3465, 0.1672, 0.0669], ["Hf", 0.0852, 0.2894, 0.5466], ["Ti", 0.8247, 0.2502, 0.7609], ["Hf", 0.9042, 0.1149, 0.3612], ["O", 0.1537, 0.6658, 0.6052], ["Hf", 0.0006, 0.6287, 0.1722], ["O", 0.9128, 0.2754, 0.4779], ["O", 0.5767, 0.8947, 0.8272], ["N", 0.1343, 0.9408, 0.8507], ["O", 0.4163, 0.4964, 0.7587], ["O", 0.622, 0.7242, 0.6676], ["Hf", 0.8362, 0.1138, 0.0034], ["O", 0.8507, 0.0959, 0.6317], ["Ti", 0.7327, 0.8368, 0.8901], ["N", 0.9613, 0.1371, 0.8483], ["N", 0.6986, 0.2835, 0.6618]]}, "structure_after_r2scan": {"lattice_angstrom": [[10.874, -0.225, 0.172], [-0.225, 11.243, -0.245], [0.172, -0.245, 10.847]], "sites_fractional": [["O", 0.3209, 0.9359, 0.653], ["O", 0.495, 0.0706, 0.0759], ["O", 0.6159, 0.6777, 0.9426], ["O", 0.3864, 0.5436, 0.9581], ["N", 0.3092, 0.6178, 0.4216], ["O", 0.9172, 0.5309, 0.0617], ["Ti", 0.2646, 0.7354, 0.3119], ["Ti", 0.5024, 0.6212, 0.8273], ["Hf", 0.3347, 0.3751, 0.8743], ["O", 0.261, 0.8887, 0.3693], ["Hf", 0.5642, 0.0566, 0.8952], ["O", 0.6884, 0.8895, 0.2423], ["N", 0.7005, 0.9805, 0.0149], ["Ti", 0.5627, 0.3483, 0.1301], ["Ti", 0.9825, 0.0293, 0.6942], ["O", 0.4369, 0.7338, 0.2597], ["Hf", 0.1647, 0.0085, 0.4634], ["O", 0.3121, 0.175, 0.2502], ["O", 0.8128, 0.3866, 0.8683], ["O", 0.5438, 0.2334, 0.256], ["Hf", 0.3303, 0.5683, 0.6037], ["Hf", 0.8754, 0.8875, 0.1808], ["Hf", 0.9822, 0.8134, 0.9173], ["O", 0.9598, 0.981, 0.0212], ["N", 0.9631, 0.9517, 0.3508], ["N", 0.458, 0.468, 0.2152], ["Hf", 0.9502, 0.7955, 0.4369], ["O", 0.7173, 0.1079, 0.4027], ["O", 0.0349, 0.7898, 0.0951], ["N", 0.1662, 0.3738, 0.3837], ["Hf", 0.7588, 0.5507, 0.9424], ["O", 0.963, 0.2844, 0.0239], ["O", 0.2084, 0.6179, 0.1706], ["O", 0.5328, 0.2315, 0.5066], ["Ti", 0.84, 0.4266, 0.4424], ["N", 0.4654, 0.3047, 0.9945], ["Hf", 0.0453, 0.5357, 0.7293], ["N", 0.0902, 0.7017, 0.3594], ["O", 0.6318, 0.5081, 0.79], ["Hf", 0.5519, 0.3784, 0.6294], ["N", 0.2066, 0.2158, 0.871], ["O", 0.4734, 0.4838, 0.5039], ["O", 0.0931, 0.1516, 0.3928], ["Ti", 0.474, 0.5706, 0.3516], ["Hf", 0.4947, 0.8603, 0.6664], ["Hf", 0.1143, 0.5387, 0.4358], ["Hf", 0.6359, 0.0735, 0.2055], ["O", 0.9544, 0.4938, 0.3066], ["O", 0.4952, 0.0183, 0.3264], ["O", 0.1488, 0.4526, 0.8586], ["Ti", 0.0608, 0.3063, 0.8823], ["O", 0.7465, 0.3804, 0.3191], ["Hf", 0.1966, 0.8048, 0.7084], ["Ti", 0.0978, 0.0666, 0.9343], ["N", 0.1189, 0.1213, 0.6328], ["N", 0.2378, 0.3578, 0.0865], ["O", 0.7205, 0.1577, 0.8642], ["O", 0.9947, 0.3393, 0.7188], ["O", 0.0663, 0.8857, 0.5792], ["O", 0.8201, 0.7529, 0.0149], ["O", 0.7167, 0.4901, 0.5534], ["O", 0.8322, 0.0677, 0.1941], ["Ti", 0.3219, 0.5013, 0.1158], ["Hf", 0.8545, 0.3806, 0.1589], ["O", 0.7245, 0.235, 0.1087], ["O", 0.8275, 0.729, 0.5597], ["O", 0.1671, 0.0999, 0.0859], ["Ti", 0.6567, 0.1339, 0.5669], ["O", 0.555, 0.8595, 0.4963], ["Hf", 0.1503, 0.2651, 0.2357], ["Ti", 0.7486, 0.6253, 0.654], ["O", 0.4102, 0.2695, 0.7231], ["O", 0.8733, 0.732, 0.2743], ["O", 0.8415, 0.8706, 0.8139], ["O", 0.8681, 0.6041, 0.7817], ["O", 0.6915, 0.4588, 0.0854], ["O", 0.317, 0.1204, 0.5047], ["Ti", 0.4309, 0.1562, 0.3704], ["O", 0.0922, 0.6956, 0.8302], ["N", 0.3684, 0.7156, 0.7248], ["Hf", 0.3053, 0.1178, 0.7107], ["O", 0.3767, 0.0666, 0.8777], ["Ti", 0.5724, 0.8086, 0.3369], ["O", 0.1892, 0.4409, 0.6141], ["O", 0.9677, 0.5096, 0.5532], ["O", 0.6195, 0.6602, 0.3651], ["O", 0.5555, 0.0468, 0.6834], ["O", 0.9611, 0.2565, 0.2436], ["Hf", 0.3424, 0.1641, 0.0515], ["Hf", 0.0902, 0.2866, 0.5412], ["Ti", 0.8233, 0.2614, 0.7646], ["Hf", 0.8988, 0.1264, 0.3609], ["O", 0.15, 0.65, 0.6099], ["Hf", 0.0139, 0.6399, 0.1856], ["O", 0.9131, 0.2853, 0.4826], ["O", 0.5603, 0.8837, 0.8421], ["N", 0.1129, 0.9361, 0.8259], ["O", 0.4186, 0.483, 0.7365], ["O", 0.6051, 0.7049, 0.6909], ["Hf", 0.8378, 0.1225, 0.0016], ["O", 0.8511, 0.0805, 0.6157], ["Ti", 0.7089, 0.8402, 0.9219], ["N", 0.9653, 0.1385, 0.8425], ["N", 0.7028, 0.2736, 0.6523]]}, "run_times": ["r²SCAN and HSE06 on the channel in our DFT code, 2 runs (3 to 12 atoms): 8 to 30 s each on 16 vCPUs (AMD EPYC, Intel Xeon).", "melt, quench and vibrations of the glass with PET-MAD, 6 runs (104 atoms): 2,170 to 2,314 s each on 4 vCPUs (AMD EPYC).", "r²SCAN relaxation of the glass in our DFT code, 6 runs (104 atoms): 270 to 651 s each on 16 vCPUs (AMD EPYC, Intel Xeon).", "levels of the glass in our DFT code, once with HSE06 and twice with dielectric-dependent PBE0, 6 runs (104 atoms): 491 to 787 s each on 16 vCPUs (AMD EPYC).", "melt and quench of the film with PET-MAD, 16 runs (124 atoms): 1,857 to 2,975 s each on 4 vCPUs (AMD EPYC).", "relaxation of the sheet on the film with PET-MAD and D3, 16 runs (160 atoms): 439 to 855 s each on 4 vCPUs (AMD EPYC).", "r²SCAN+rVV10 relaxation of the stack in our DFT code, 16 runs (160 atoms): 104 to 198 s each on 16 vCPUs (AMD EPYC, Intel Xeon)."]}